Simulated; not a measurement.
{"formula": "CdSe0.977O0.023", "space_group": "P6_3mc", "property": "random alloy", "of": {"alloy": "CdSe1-xOx", "x": 0.023}, "method": {"name": "r²SCAN+rVV10 on a special quasirandom cell of 88 atoms, at 0 K and without the entropy of mixing; the gap is HSE06's without spin–orbit coupling, self-consistent on one k-point, plus what a dense mesh adds in the end members, and with degenerate band edges averaged", "program": "The DFT code, and icet 4.0 for the arrangement", "known_error": "In our tests on 150 semiconductors to which it gave 1 to 4 eV, HSE06 missed the measured gap by 0.3 eV on average, and was up to about 1 eV too narrow in ionic ones."}, "notes": ["In our tests two codes' mixing energies differed by up to 1.3 meV per atom, which here would be 0.12 eV in the interaction parameter.", "The cell holds a single O atom, so it shows an isolated impurity and no clusters.", "The distances are means over each shared site's 4 nearest atoms.", "The formation energy is relative to hcp Cd, trigonal Se and O₂ molecules."], "structure": {"cell": {"a": 4.297, "c": 7.011}, "sites": [["Cd", "2b", "1/3", "2/3", 0], [{"Se": 0.977, "O": 0.023}, "2b", "1/3", "2/3", 0.3758]], "relaxed_in": "r²SCAN+rVV10", "starting_structure": "one between the relaxed CdSe and CdO, both begun in the structure of CdSe, which is a measured one from the Crystallography Open Database"}, "values": {"band_gap_eV": 1.49, "band_gap_with_spin_orbit_eV": 1.38, "gap_type": "direct", "valence_top_at": "Γ", "conduction_bottom_at": "Γ", "bowing_at_this_x_eV": null, "end_members_gaps_in_this_structure_eV": {"CdSe": 1.58}, "mixing_energy_meV_per_atom": 6.3, "interaction_parameter_eV_per_shared_site": 0.564, "formation_energy_eV_per_atom": -0.732, "density_g_per_cm3": 5.63, "volume_Å3_per_atom": 28.03, "volume_above_vegards_law_percent": -0.1, "mean_nearest_neighbour_distances_Å": {"Cd–Se": 2.64, "Cd–O": 2.24}}, "ground_state": {"method": "r²SCAN+rVV10", "program": "dft", "energy_above_hull_meV_per_atom": 8}, "notes_on_the_results": {"notes": ["The gap with spin–orbit coupling is HSE06's, less the 0.11 eV that the coupling takes from r²SCAN+rVV10's gap in this cell.", "The bowing has no value, since the end members' structures differ too much. Taken as they stand, the gaps would give 4.12 eV.", "That figure is of the gap at Γ, which is 1.58 eV in CdSe and 1.40 in CdO.", "In the form that it relaxes to, CdO has a gap of 1.11 eV.", "CdO relaxes far from this structure, into space group P6_3/mmc, and the mixing energy and Vegard's law are taken from that form.", "The structure is the supercell's average, in CdSe's symmetry, and the atoms lie up to 0.40 Å from its sites. A learned potential took the relaxation's first steps, and DFT finished it."]}, "run_times": {"this_property": ["r²SCAN+rVV10 single point, 3 runs (4 atoms): from 6 s (486 k-points) to 17 s (176 k-points) on 4 vCPUs (AMD EPYC), summing to 33 s.", "r²SCAN+rVV10 relaxation (4 atoms, 108 k-points, 5 steps): 6 s on 4 vCPUs (AMD EPYC 9R45).", "r²SCAN+rVV10 single point with band energies, 2 runs (4 atoms, 108 k-points): 7 s (bands at 3 k-points) and 12 s (bands at 64 k-points) on 4 vCPUs (Intel Xeon).", "The learned potential PET-MAD, first guess at the structure, which DFT may not use (4 atoms): 10 s on 4 vCPUs (AMD EPYC).", "r²SCAN+rVV10 single point, 8 runs (4 atoms): from 5 s (800 k-points) to 8 s (196 k-points, spin-polarised) on 4 vCPUs (AMD EPYC), summing to 51 s.", "r²SCAN+rVV10 relaxation, 5 runs (4 atoms): from 6 s (196 k-points, 2 steps) to 11 s (384 k-points, 7 steps) on 4 vCPUs (AMD EPYC), summing to 44 s.", "r²SCAN+rVV10 relaxation (88 atoms, 2×2×2 k-mesh, 4 steps): 2.9 min on 16 vCPUs (AMD EPYC).", "r²SCAN+rVV10 single point with band energies, 4 runs (4 atoms): from 5 s to 6 s (both of those: 22 k-points, bands at 2 k-points) on 4 vCPUs (AMD EPYC), summing to 23 s.", "r²SCAN+rVV10 single point with band energies (88 atoms, 1 k-point, bands at 1 k-point): 34 s on 16 vCPUs (AMD EPYC).", "The learned potential PET-MAD, relaxations of the shaken end members, with the choice of their supercell (88 atoms): 49 s on 4 vCPUs (AMD EPYC).", "HSE06 single point with band energies, 4 runs (4 atoms, bands at 2 k-points): from 10 s (22 k-points) to 21 s (196 k-points) on 16 vCPUs (AMD EPYC), summing to 59 s.", "icet and the learned potential PET-MAD, search for a special quasirandom structure, and its relaxation to start DFT from (88 atoms): 50 s on 4 vCPUs (AMD EPYC).", "r²SCAN+rVV10+SOC single point with band energies, 2 runs (4 atoms, 22 k-points, bands at 2 k-points): 7 to 13 s each on 4 vCPUs (AMD EPYC).", "r²SCAN+rVV10+SOC single point with band energies (88 atoms, 1 k-point, bands at 1 k-point): 2.2 min on 16 vCPUs (AMD EPYC).", "HSE06 single point with unfolded bands (88 atoms, 1 k-point, bands at 1 k-point): 32 min on 32 vCPUs (AMD EPYC).", "Together these used 19 vCPU-hours.", "Its runs, timed or not, include those on its pure end members."]}}